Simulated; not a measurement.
{"formula": "CaBeB2O5", "space_group": "P2_1/c", "property": "Seebeck coefficient against doping and temperature", "of": {"carriers": "holes"}, "method": {"name": "Boltzmann equation at a constant relaxation time, on HSE06's bands with spin–orbit coupling, as our own script fitted them to its levels and r²SCAN's", "program": "The DFT code and BoltzTraP2 26.3.1", "known_error": "In our only tests with gaps over 1 eV in r²SCAN, on three oxides and TiCoSb, whose gaps reach 2.2 eV, it fell short of all 14 measured coefficients, typically by a third. Our checks add no k-points between the lines that a note describes, so a value can occasionally be off by several times what they show, above all where many bands cross near an edge, as in a supercell."}, "notes": ["Each mass is that of one parabolic band with as many holes and the same conductivity or Seebeck coefficient.", "The values without an axis are for grains of all orientations side by side. In so low a symmetry the axes are the conductivity's principal ones, which are found anew at each doping and temperature.", "While one sign of carrier conducts, the coefficient depends on how the relaxation time changes with energy, and not on its length. The second set of values has scattering in proportion to the density of states, which in doped crystals missed measurements by more, nearly always falling short, and sometimes had the wrong sign.", "Doping only moves the Fermi level in the static crystal's bands, which is crude at 10²¹ per cm³. Phonon drag and polarons are left out, and whether the crystal can be so doped or so heated isn't calculated.", "The remaining notes are on the crystal's structure and ground state.", "The gap in r²SCAN is typically 20 to 30% too narrow, by our tests."], "caution": "Some of these results are doubtful; see the notes after them.", "structure": {"cell": {"a": 5.183, "b": 3.73, "c": 17.171, "beta": 99.62}, "sites": [["Ca", "4e", 0.225, 0.1298, 0.4268], ["Be", "4e", 0.1055, 0.2498, 0.2109], ["B", "4e", 0.2955, 0.5187, 0.5954], ["B", "4e", 0.4032, 0.7336, 0.7874], ["O", "4e", 0.0753, 0.0854, 0.1236], ["O", "4e", 0.16, 0.5358, 0.783], ["O", "4e", 0.2886, 0.7326, 0.5316], ["O", "4e", 0.372, 0.0047, 0.7234], ["O", "4e", 0.4585, 0.6042, 0.3672]], "relaxed_in": "r²SCAN", "starting_structure": "a measured one from the Crystallography Open Database"}, "values": {"net_doping_per_cm3": [1e+18, 1e+19, 1e+20, 1e+21], "seebeck_coefficient_microvolt_per_K": {"300 K": [732, 534, 335, 144], "600 K": [801, 603, 405, 210], "900 K": [843, 645, 447, 250]}, "seebeck_coefficient_with_scattering_by_density_of_states_microvolt_per_K": {"300 K": [706, 508, 308, 102], "600 K": [762, 564, 365, 168], "900 K": [806, 608, 410, 213]}, "seebeck_coefficient_by_axis_microvolt_per_K": {"best conducting": {"300 K": [722, 523, 325, 131], "600 K": [792, 594, 396, 201], "900 K": [840, 642, 444, 249]}, "second": {"300 K": [748, 550, 352, 160], "600 K": [808, 609, 411, 213], "900 K": [836, 638, 440, 240]}, "third": {"300 K": [739, 540, 344, 164], "600 K": [null, null, null, null], "900 K": [null, null, null, null]}}, "conductivity_over_relaxation_time_1e18_per_ohm_m_s": {"300 K": [0.0045, 0.045, 0.45, 4.2], "600 K": [0.0034, 0.034, 0.34, 3.1], "900 K": [0.0026, 0.026, 0.26, 2.5]}, "conductivity_over_relaxation_time_by_axis_1e18_per_ohm_m_s": {"best conducting": {"300 K": [0.0081, 0.081, 0.8, 7.1], "600 K": [0.0055, 0.055, 0.54, 4.9], "900 K": [0.0041, 0.041, 0.41, 3.8]}, "second": {"300 K": [0.005, 0.05, 0.5, 5.0], "600 K": [0.0041, 0.041, 0.41, 3.9], "900 K": [0.0032, 0.032, 0.32, 3.0]}, "third": {"300 K": [0.0006, 0.006, 0.06, 0.57], "600 K": [null, null, null, null], "900 K": [null, null, null, null]}}, "fermi_level_below_the_valence_band_top_eV": {"300 K": [-0.17, -0.11, -0.05, 0.03], "600 K": [-0.39, -0.27, -0.15, -0.02], "900 K": [-0.62, -0.44, -0.27, -0.08]}, "conductivity_mass_in_electron_masses": {"300 K": [6.2, 6.2, 6.2, 6.6], "600 K": [8.3, 8.3, 8.4, 9.0], "900 K": [11, 11, 11, 11]}, "seebeck_mass_in_electron_masses": {"300 K": [6.3, 6.3, 6.3, 5.8], "600 K": [5.4, 5.4, 5.4, 5.2], "900 K": [5.0, 5.0, 5.0, 4.9]}, "highest_power_factor_over_relaxation_time_1e10_W_per_m_K2_s": {"300 K": 9.0, "600 K": 14, "900 K": 15}, "doping_at_that_power_factor_per_cm3": {"300 K": 7e+20, "600 K": 1e+21, "900 K": 1e+21}, "seebeck_coefficient_at_that_power_factor_microvolt_per_K": {"300 K": 168, "600 K": 210, "900 K": 250}, "gap_of_these_bands_eV": 7.61}, "ground_state": {"method": "r²SCAN", "program": "dft", "energy_above_hull_meV_per_atom": 0, "magnetic_order": "none"}, "notes_on_the_results": {"notes": ["The holes are so heavy that they may hop rather than move in bands, which the calculation assumes.", "The bands are r²SCAN's, corrected by a fit to HSE06's own levels at 38 k-points. Near the edges the fit misses a point that is left out of it by about 3 meV, on average.", "The bands have a gap of 7.61 eV, against a gap of 6.51 eV in r²SCAN with spin–orbit coupling.", "The sums count the calculated bands' states within 1.2 eV of the band edges, with BoltzTraP2's limit on the Fermi function's argument (fd._FD_XMAX) set to 60. For the second set, our script finds the mean squared velocity at each energy in bins of 0.005 meV, on up to eight randomly shifted k-meshes.", "BoltzTraP2 interpolated the bands from 1,160 k-points that symmetry leaves distinct, and misses further points near the edges by about 1 meV. The crystal's lattice planes lie up to 16.9 Å apart, so each k-point near a band edge was put on a line of 16 across the zone, at right angles to those planes. As a check, the sums were repeated with lines of half as many, and with a Fourier series that is smoother from one line to the next, each time with other random shifts. That changes the given tables of Seebeck coefficients and conductivities by 4% or less, with a coefficient's size taken as at least 86 μV/K and at most 500. Any that it changes by over 5%, or doesn't give, is null, as is an axis's coefficient wherever its conductivity is. So is any mass or power factor that rests on one, or itself changes by over 10%, or whose best doping isn't settled.", "The highest power factor is sought among the dopings of 10¹⁷ to 10²¹ per cm³ that give the coefficient the carriers' own sign, and leave the Fermi level within 0.5 eV of the gap. At 600 and 900 K it is still rising at one of those limits."]}, "run_times": {"this_property": ["r²SCAN+SOC single point with band energies, 6 runs (36 atoms, 32 k-points): from 20 s (bands at 8 k-points) to 46 s (bands at 10 k-points) on 16 vCPUs, summing to 3.7 min.", "Gaussian-process model of a hybrid's correction to the bands, 3 runs: 1 to 2 s each on 4 vCPUs (AMD EPYC), summing to 4 s.", "HSE06+SOC single point with band energies, 5 runs (36 atoms, 18 k-points, bands at 6 k-points, light settings): 74 to 87 s each on 32 vCPUs, summing to 6.6 min.", "r²SCAN+SOC single point with band energies, 14 runs (36 atoms, 32 k-points): from 69 s (bands at 75 k-points) to 8.2 min (bands at 74 k-points) on 16 vCPUs (Intel Xeon), summing to 48 min.", "BoltzTraP2, band interpolation and Boltzmann transport, 3 runs (36 atoms, 24 bands): from 58 s (584 irreducible k-points) to 2.0 min (1,160 irreducible k-points) on 4 vCPUs (AMD EPYC), summing to 4.7 min.", "Together these used 18 vCPU-hours."]}}